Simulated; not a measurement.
{"property": "how strain changes a hop's barrier", "host": "zinc-blende GaP", "formula": "GaP", "defect": "an interstitial vanadium", "symbol": "V_i", "method": "Plane-wave PAW DFT, in a supercell of 256 sites with one k-point away from Γ, Gaussian smearing of 0.01 eV and no symmetry, at 0 K and without vibrations, dispersion or spin–orbit coupling. The starts are the lowest form and the highest saddle of the lowest path for long-range travel that a search with elastic bands had found in r²SCAN, without strain and with an older build. r²SCAN relaxed the atoms to 0.005 eV/Å without strain, and to 0.01 at each strain of the series. The saddle, to twice those forces, came from a minimum-mode search that tested its curvature and order once but not its ends, and was mostly followed by relaxations across that mode and our own Newton steps along it. HSE06 and PBEsol each moved the atoms again, without strain. Each method has its own lattice and elastic constants, and its cutoff's middle is 450 eV in r²SCAN, 390 eV in HSE06 and 390 eV in PBEsol. Each relaxed cell was searched for lower electronic states, with an open shell's net spin held. A strained one starts from the unstrained structure and magnetic order, so another form may come lower under strain. Dipoles come from the stress less the perfect supercell's, averaged over the defect's own symmetry.", "known_error": "This kind missed its check against measurements. The main methods missed five measured migration volumes, all small, by 93% of their mean size on average. Only one was in a host with a gap, germanium, where r²SCAN has the right sign but over twice the size. No saddle's anisotropy was checked. A migration volume can depend on the supercell's size, mostly in oxides and Ge. In r²SCAN a larger supercell changed 13 of 77 migration volumes by over 10% and 0.5 Å³, with a median of 19% among those. Ten of them were among the 32 in oxides, and two among the five in Ge.", "definitions": "Strain and stress are positive in tension. The conventional cell's a lies along x and its b in the plane of x and y, and tensors are listed as xx, yy, zz, yz, xz and xy. The elastic dipole is minus the formation energy's slope in the strain, with the atoms' chemical potentials fixed. The relaxation volume is that energy's slope in the pressure, where 1 Å³ is 6.24 meV/GPa. It's the crystal's change of volume at a fixed number of sites. An atom's listed neighbours are only its nearest, and may leave out bonds that are over about a tenth longer. The barrier is the saddle's energy over the lowest form's, which needn't lie beside it, and leaves out the defect's formation. The migration dipole is the saddle's less the mean over the lowest form's orientations, and a positive migration volume means that pressure raises the barrier. Under biaxial strain the crystal is a film on the named plane with a free face, and under uniaxial stress a bar along the named direction with free sides, both by linear elasticity. Slopes are for the printed orientation under each equivalent plane or direction. The series takes at each sign the one that lowers the energy most, as if the defect could turn, and does so for the form and the saddle separately, so it gives the easiest copy of this hop, which needn't be enough for long-range travel. The barrier's slopes hold only while a strain splits the lowest form's orientations by less than kT.", "notes": ["This charge needn't be the stable one at a given Fermi level."], "host_crystal": {"space_group": "F-43m", "a_b_c_Å": {"r²SCAN": [5.452, 5.452, 5.452], "HSE06": [5.465, 5.465, 5.465], "PBEsol": [5.438, 5.438, 5.438]}, "volume_per_atom_Å3": {"r²SCAN": 20.26, "HSE06": 20.4, "PBEsol": 20.1}, "bulk_modulus_GPa": {"r²SCAN": 88, "HSE06": 88, "PBEsol": 85}, "elastic_constants_in_r²SCAN_GPa": {"C11": 142, "C12": 61, "C44": 73}, "band_gap_eV": {"r²SCAN": 1.85, "HSE06": 2.27, "PBEsol": 1.46}, "gap_under_pressure_meV_per_GPa": {"r²SCAN": -19.1, "HSE06": -20.1, "PBEsol": -21.1}}, "lowest_form": {"charge": 0, "net_spin_μB": 5, "structure_in_r²SCAN": {"point_group_within_0.04_Å": "-43m", "in_words": "One V lies between the sites, with 4 P at 2.45 Å and 6 Ga at 2.77 Å. The largest moments, in μB, are 2.88 on V, 0.21 on P, 0.21 on P and 0.21 on P.", "nearest_atoms_Å": ["V 0.00 0.00 0.00", "P -1.42 -1.42 1.42", "P 1.42 1.42 1.42", "P 1.42 -1.42 -1.42", "P -1.42 1.42 -1.42", "Ga 0.00 0.00 2.77", "Ga 0.00 0.00 -2.77", "Ga 0.00 -2.77 0.00", "Ga -2.77 0.00 0.00", "Ga 2.77 0.00 0.00", "Ga 0.00 2.77 0.00"]}, "Bader_charges_and_volumes_in_r²SCAN": "V +0.83 e and 12.3 Å³; the perfect host's Ga +0.92 e and 14.7 Å³; the perfect host's P -0.92 e and 25.8 Å³", "elastic_dipole_eV": {"r²SCAN": [4.7, 4.7, 4.7, 0.0, 0.0, 0.0], "HSE06": [4.4, 4.4, 4.4, 0.0, 0.0, 0.0], "PBEsol": [3.8, 3.8, 3.8, 0.0, 0.0, 0.0]}, "relaxation_volume_Å3": {"r²SCAN": 8.5, "HSE06": 8.1, "PBEsol": 7.1}}, "saddle": {"charge": 0, "net_spin_μB": 5, "structure_in_r²SCAN": {"point_group_within_0.04_Å": "3m", "in_words": "One V lies between the sites, with 3 P at 2.39 Å and 3 Ga at 2.49 Å. The largest moments, in μB, are 3.02 on V, 0.20 on P, 0.20 on P and 0.20 on P.", "nearest_atoms_Å": ["V 0.00 0.00 0.00", "P -0.71 -2.17 0.71", "P 2.17 0.71 0.71", "P -0.71 0.71 -2.17", "Ga -2.23 -0.78 -0.78", "Ga 0.78 2.23 -0.78", "Ga 0.78 -0.78 2.23"]}, "Bader_charges_and_volumes_in_r²SCAN": "V +0.76 e and 13.2 Å³", "elastic_dipole_eV": {"r²SCAN": [9.5, 9.5, 9.5, -1.6, 1.6, 1.6], "HSE06": [9.3, 9.3, 9.3, -1.5, 1.5, 1.5], "PBEsol": [8.5, 8.5, 8.5, -1.5, 1.5, 1.5]}, "relaxation_volume_Å3": {"r²SCAN": 17.4, "HSE06": 16.9, "PBEsol": 16.0}}, "hop": {"largest_moves_between_its_ends": "V by (-1.1, 1.1, 1.1) Å", "barrier_eV": {"r²SCAN": 0.89, "HSE06": 0.81, "PBEsol": 0.96}, "migration_dipole_eV": {"r²SCAN": [4.9, 4.9, 4.9, -1.6, 1.6, 1.6], "HSE06": [4.8, 4.8, 4.8, -1.5, 1.5, 1.5], "PBEsol": [4.7, 4.7, 4.7, -1.5, 1.5, 1.5]}, "migration_volume_Å3": {"r²SCAN": 8.9, "HSE06": 8.8, "PBEsol": 8.9}, "slopes_of_the_barrier": {"meV_per_%_of_biaxial_strain": {"(0 0 1), (0 1 0), (1 0 0)": {"r²SCAN": -56, "HSE06": -55, "PBEsol": -53}}, "meV_per_%_of_strain_under_uniaxial_stress": {"[1 1 0], [0 1 -1], [1 0 1]": {"r²SCAN": -44, "HSE06": -43, "PBEsol": -41}, "[1 -1 0], [1 0 -1], [0 1 1]": {"r²SCAN": -11, "HSE06": -11, "PBEsol": -10}}}, "classical_rates_with_an_assumed_prefactor_of_1e13_per_s": {"at_400_°C": {"log10_of_hops_per_s": {"r²SCAN": 6.3, "HSE06": 6.9, "PBEsol": 5.8}, "factor_at_1_GPa_of_pressure": {"r²SCAN": 0.38, "HSE06": 0.39, "PBEsol": 0.38}, "range_of_the_methods_in_decades": 1.1}}}, "agreement_of_the_methods": "Each of the defect's volumes and slopes has 3 methods. Of the 6 that aren't close to zero, they agree on every sign, and their range is a median 7% of the largest size.", "series_in_r²SCAN": {"hydrostatic_pressure": {"volume_change_%": [-1.5, 0.0, 1.5], "pressure_GPa": [1.36, 0.0, -1.27], "lowest_form": {"change_in_formation_energy_meV": [72, 0, -68], "mean_distance_from_V_to_its_4_nearest_P_Å": [2.445, 2.453, 2.461]}, "saddle": {"change_in_formation_energy_meV": [146, 0, -141], "mean_distance_from_V_to_its_3_nearest_P_Å": [2.383, 2.393, 2.404]}, "barrier_eV": [0.966, 0.892, 0.819]}, "biaxial_strain_on_(0 0 1)_unless_another_is_named": {"strain_%": [-2.0, -1.0, 0.0, 1.0, 2.0], "stress_GPa": [-3.24, -1.57, 0.0, 1.46, 2.83], "volume_change_per_unit_strain": 1.15, "lowest_form": {"change_in_formation_energy_meV": [99, 52, 0, -56, -117], "mean_distance_from_V_to_its_4_nearest_P_Å": [2.44, 2.446, 2.453, 2.46, 2.467]}, "saddle": {"change_in_formation_energy_meV": [210, 107, 0, -112, -230], "mean_distance_from_V_to_its_3_nearest_P_Å": [2.378, 2.386, 2.393, 2.401, 2.409]}, "barrier_eV": [1.003, 0.948, 0.892, 0.836, 0.779]}, "uniaxial_stress_along_[1 1 0]_unless_another_is_named": {"strain_%": [-1.0, 0.0, 1.0], "stress_GPa": [-1.52, 0.0, 1.45], "volume_change_per_unit_strain": 0.56, "lowest_form": {"change_in_formation_energy_meV": [24, 0, -29], "mean_distance_from_V_to_its_4_nearest_P_Å": [2.45, 2.453, 2.457]}, "saddle": {"direction": ["[1 -1 0]", null, "[1 1 0]"], "change_in_formation_energy_meV": [34, 0, -70], "mean_distance_from_V_to_its_3_nearest_P_Å": [2.392, 2.393, 2.399]}, "barrier_eV": [0.902, 0.892, 0.851]}}, "run_times": ["r²SCAN relaxation and search for lower states of the perfect supercell, in the DFT code (256 atoms): 176 s on 32 vCPUs (AMD EPYC).", "r²SCAN relaxation and search for lower states, in the DFT code (257 atoms): 454 s on 32 vCPUs (Intel Xeon 6975P-C).", "r²SCAN relaxations and searches for lower states under strain of the perfect supercell, in the DFT code, 4 runs (256 atoms): 316 to 649 s each on 32 vCPUs (AMD EPYC).", "r²SCAN relaxations and searches for lower states under strain, in the DFT code (257 atoms): 2,817 s on 32 vCPUs (Intel Xeon 6975P-C).", "r²SCAN saddle search and search for lower states, in the DFT code (257 atoms): 2,951 s on 32 vCPUs (AMD EPYC 9755).", "r²SCAN saddle searches and searches for lower states under strain, in the DFT code (257 atoms): 4,018 s on 32 vCPUs (AMD EPYC 9755).", "HSE06 relaxation and search for lower states of the perfect supercell, in the DFT code (256 atoms): 56 s on one H200.", "HSE06 relaxation and search for lower states, in the DFT code (257 atoms): 67 s on one H100.", "HSE06 saddle search and search for lower states, in the DFT code (257 atoms): 97 s on one H100.", "PBEsol relaxation and search for lower states of the perfect supercell, in the DFT code (256 atoms): 196 s on 16 vCPUs (AMD EPYC).", "PBEsol relaxation and search for lower states, in the DFT code (257 atoms): 626 s on 16 vCPUs (AMD EPYC 9755).", "PBEsol saddle search and search for lower states, in the DFT code (257 atoms): 1,380 s on 16 vCPUs (Intel Xeon Platinum 8259CL)."]}